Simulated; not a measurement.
{"formula": "Li2GeO3", "space_group": "Cmc2_1", "property": "relaxed structure and ground state", "method": {"name": "rev-vdW-DF2", "program": "VASP 6.6.1", "in_general": "The crystal is relaxed with density functional theory in VASP, a plane-wave PAW code, using rev-vdW-DF2, a nonlocal van der Waals functional, with spin. DFT starts from a learned potential's guess (PET-MAD or PET-OMat) where that lies near the starting structure, and from the starting structure too where the guess goes far. A few collinear magnetic orders are tried wherever a moment survives, and the relaxation keeps the starting symmetry unless such an order lowers it. All this is at 0 K, for perfectly ordered crystals, without zero-point energy, spin–orbit coupling or a Hubbard U. VASP gives the energies, forces and stresses, and our own optimiser moves the atoms and the cell, with the stress corrected for the finite cutoff."}, "structure": {"cell": {"a": 9.632, "b": 5.478, "c": 4.894}, "sites": [["Li", "8b", 0.175, 0.1584, 0], ["Ge", "4a", 0, 0.3207, 0.4907], ["O", "4a", 0, 0.3629, 0.8634], ["O", "8b", 0.154, 0.1811, 0.3964]], "relaxed_in": "rev-vdW-DF2", "starting_structure": "a measured one from the Crystallography Open Database", "before_relaxation": {"space_group": "Cmc2_1", "cell": {"a": 9.634, "b": 5.481, "c": 4.843}, "sites": [["Li", "8b", 0.1758, 0.156, 0], ["Ge", "4a", 0, 0.3218, 0.4847], ["O", "4a", 0, 0.3685, 0.855], ["O", "8b", 0.1522, 0.1827, 0.3933]]}}, "values": {"volume_Å3_per_atom": 10.76, "density_g_per_cm3": 3.46, "formation_energy_eV_per_atom": -2.089, "band_gap_eV": 3.64, "least_direct_gap_eV": 3.73, "magnetic_order": "none"}, "measured": ["Measured at an unlisted temperature: a = 9.634 Å, b = 5.481 Å and c = 4.843 Å (Zeitschrift für Kristallographie 154, 77, 1981; COD 8103600). The relaxed volume is 1.0% larger. In the measured cell, the relaxed fractional coordinates put every atom within 0.04 Å of its measured place."], "notes_on_the_results": {"notes": ["Relaxed Li₂GeO₃: space group Cmc2_1, 12 atoms in the primitive cell, 10.76 Å³ per atom, 3.46 g/cm³", "Neighbours: Li has 4 O at 1.93 to 2.13 Å [LiO₄ tetrahedron, uneven bonds, angles 101 to 117°]. Ge has 4 O (2 at 1.73 and 2 at 1.84 Å) [GeO₄ tetrahedron, angles 103 to 118°]. O1 has 2 Ge at 1.84 Å (117° apart) and 2 Li at 2.13 Å. O2 has 1 Ge at 1.73 Å and 3 Li (1 at 1.93, 1 at 1.94 and 1 at 1.95 Å). The shortest Li–Li distance is 3.00 Å, Li–Ge 3.07 Å and Ge–Ge 3.14 Å.", "Formation energy: −2.089 eV per atom, from bcc Li (space group Im-3m), Ge (space group Fd-3m) and O₂ molecules.", "Magnetism: no moments survive from a start with parallel spins.", "Band gap (rev-vdW-DF2): 3.64 eV, indirect, from the zone-boundary point k = (0, 0, 0.5) to Γ. The least direct gap is 3.73 eV, at Γ. Here k is in the reciprocal axes of the conventional cell."]}, "run_times": {"this_calculation": ["VASP, rev-vdW-DF2 single point, 2 runs (12 atoms): 47 s (48 k-points, spin-polarised, light settings) and 63 s (144 k-points) on 16 vCPUs.", "The learned potential PET-OMat, finite-difference Hessian to precondition DFT's relaxation (12 atoms): 12 s on 4 vCPUs (AMD EPYC).", "VASP, rev-vdW-DF2 relaxation (12 atoms, 48 k-points, 3 steps): 72 s on 16 vCPUs (AMD EPYC).", "VASP, rev-vdW-DF2 single point with band energies (12 atoms, 72 k-points, bands at 135 k-points): 83 s on 16 vCPUs (Intel Xeon).", "Together these used 71 vCPU-minutes."]}}